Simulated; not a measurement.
{"material": "amorphous SiO₂/largely crystalline HfO₂ with an oxide layer of 50% La and 50% Tm", "family": "dipole layers between amorphous silica and largely crystalline hafnia", "design": {"dopant": "La", "codopant": "Tm", "share": 50}, "added_cations_1e14_per_cm2": {"La": 3.63, "Tm": 3.63}, "method": "Learned potentials made this structure. NEP89 quenched the two films, and PET-MAD relaxed them, and then, with every mass set to 25 u, melted the middle of the stack at 5000 K, held it at 3200 K for 4.5 ps, cooled it to 1400 K in 9 ps and then to 100 K, and relaxed it. r²SCAN in our DFT code at 500 eV (PAW, Γ point, dipole correction) then relaxed it for up to 12 steps, towards 0.12 eV/Å. Atoms tagged 0 stayed where the potentials put them, and those tagged 2 moved as one body. The undoped stacks' and crystalline oxides' values were calculated beforehand in our DFT code, with the same PAW files. A threshold shift is the vacuum step of a blank, which is the same stack with a layer of HfO₂, less this stack's. The learned potential is poor for open 4f shells, so it melted Lu in place of Tm, and only the DFT relaxation tells the two apart. There Tm is trivalent, with its 4f electrons held in the core, so their levels are left out of the gap.", "check_against_measurements": "This method missed its check: for six elements, differences between mean shifts were 0.32 V off, where 0.25 was allowed and predicting no change gives 0.44. That supports a large change's direction, and not its size. The other quantities are unchecked. No measured shift was compared for Tm.", "limits": "There is no silicon channel, gate metal or fixed charge, and the layer was put at the interface by hand. The potentials have no explicit long-range electrostatics. PET-MAD's energies favour large dipoles more than r²SCAN's do, so it probably exaggerates differences between layers. The slab's free faces can set its gap. The melt's height is fixed by an assumed volume for each oxide, which the added thickness mostly repeats.", "note": "This is one small glass. Its step scatters from glass to glass by 0.6 to 1.2 V, depending on the layer, so only the mean of many is a prediction. A state's shares are as our DFT code divides it among the atoms, and another division would give other shares.", "caution": "Some of these results are doubtful; see the notes after them.", "zero_of_the_shifts": "The blank only adds HfO₂ to HfO₂, which should shift nothing, yet its vacuum step lies 0.26 ± 0.05 V from that of the stack with no layer, for an unknown cause. So the zero of these shifts is unsure by about that much, and those from the blank were mostly more negative than the measured ones.", "threshold_shift_of_all_cells_V": {"mean": -0.441, "standard_error": 0.075, "cells": 128, "mean_from_the_stack_with_no_layer": -0.177}, "r2SCAN": {"vacuum_step_hafnia_less_silica_eV": -1.286, "slab_gap_eV": 3.746, "highest_filled_state_shares": {"O": 0.94, "Si": 0.01, "Hf": 0.02, "Tm": 0.02, "La": 0.01}, "lowest_empty_state_shares": {"O": 0.39, "Si": 0.0, "Hf": 0.6, "Tm": 0.0, "La": 0.01}, "threshold_shift_V": -0.404, "largest_force_left_eV_per_angstrom": 0.069, "dopants": {"La": {"effective_coordination_number": 5.12, "oxygen_bond_angstrom": 2.432, "share_of_its_oxygens_on_Si": 0.32, "share_of_its_oxygens_on_Hf": 0.63}, "Tm": {"effective_coordination_number": 4.93, "oxygen_bond_angstrom": 2.179, "share_of_its_oxygens_on_Si": 0.47, "share_of_its_oxygens_on_Hf": 0.58}}, "Si_O_Si_bridges": 42, "oxygens_on_one_Si": 12, "O_O_bonds": 0}, "structure_from_the_learned_potentials": {"cell_angstrom": [10.5, 10.5, 29.0], "elements": "O O O O O O O O O Si O O Si Si O Si Si Si O O O O O O O Si O O O O O Si O O O O O O O O O O Si Si Si O Si O O O Si O O O Si Si O O Si Si Si O Si O Si Si O O Si O Si Si O Hf O O O O O O O Hf Hf O O O Hf Hf O Hf O O O Hf Hf O Hf O O O Hf O O O O O O Hf O O O O Hf O O Hf O Hf Hf O O O O Hf O Hf O O O O O Hf O Hf Hf O Hf Hf O Hf O Hf O O O O O O O O O Tm La Tm La O O O O La Tm Tm La O", "tags": "10010001001010111010110111011000110111100011001000000010111011111011000022212112122111212112221111111212121121222111112212211211122222122122212211111111111111111111", "positions_angstrom": [[2.236, 2.92, 10.178], [7.977, 2.748, 6.796], [0.426, 9.484, 7.378], [3.601, 8.391, 14.94], [2.584, 2.646, 5.668], [4.185, 0.449, 6.129], [9.515, 9.741, 5.191], [1.72, 5.568, 9.874], [2.039, 4.202, 7.695], [7.746, 1.691, 7.991], [0.085, 5.223, 14.547], [6.371, 1.012, 7.534], [1.802, 1.481, 9.411], [0.568, 9.525, 5.752], [9.811, 7.712, 16.403], [5.448, 5.629, 9.465], [0.804, 5.767, 13.213], [9.56, 9.828, 8.166], [7.04, 9.527, 9.883], [1.297, 8.131, 5.254], [8.56, 6.051, 10.067], [4.676, 9.484, 10.708], [8.597, 4.931, 5.554], [8.09, 7.902, 11.677], [8.063, 2.33, 9.511], [1.303, 4.205, 10.666], [0.085, 3.268, 6.166], [7.569, 5.457, 12.486], [5.337, 5.097, 10.986], [8.351, 9.051, 7.41], [9.152, 0.88, 7.996], [5.559, 10.349, 6.787], [0.209, 1.482, 9.703], [10.101, 6.286, 12.226], [2.138, 6.81, 7.43], [2.941, 9.1, 12.433], [9.544, 9.386, 9.77], [8.132, 3.179, 15.0], [1.564, 4.544, 12.278], [9.245, 4.48, 8.138], [2.243, 1.184, 7.821], [7.773, 6.522, 7.505], [8.618, 6.372, 11.634], [3.413, 10.315, 11.44], [9.147, 3.828, 6.63], [1.614, 5.299, 5.372], [0.278, 7.092, 17.551], [8.038, 7.598, 5.169], [1.598, 0.23, 5.419], [6.657, 4.666, 8.765], [1.607, 3.85, 6.176], [4.051, 5.562, 8.688], [10.165, 6.702, 6.534], [6.602, 9.758, 5.648], [9.509, 2.428, 10.359], [1.216, 6.734, 6.095], [10.265, 3.893, 10.364], [3.752, 1.087, 12.331], [5.616, 8.866, 9.514], [2.69, 1.112, 6.251], [5.907, 5.364, 12.483], [1.834, 6.996, 13.495], [8.316, 9.327, 10.867], [5.773, 7.238, 9.571], [2.339, 8.536, 13.847], [8.066, 5.465, 8.686], [2.434, 0.223, 10.209], [8.16, 10.245, 12.178], [8.619, 6.443, 6.133], [5.19, 9.317, 8.019], [2.451, 5.576, 8.443], [8.099, 9.102, 5.798], [5.495, 3.825, 22.014], [4.025, 7.326, 23.401], [2.729, 2.079, 23.776], [2.941, 4.715, 14.803], [5.172, 9.075, 23.827], [6.765, 5.649, 20.118], [7.89, 0.798, 18.136], [8.024, 3.827, 21.824], [4.022, 5.716, 19.319], [6.611, 5.575, 22.305], [1.36, 2.079, 22.301], [3.877, 1.614, 19.341], [9.301, 5.162, 19.826], [3.99, 8.512, 19.156], [1.362, 9.077, 22.299], [0.293, 3.924, 19.082], [10.423, 2.075, 23.828], [5.694, 1.426, 18.482], [7.976, 9.109, 19.781], [2.73, 9.08, 23.774], [2.728, 5.582, 23.775], [4.025, 0.326, 23.404], [7.686, 3.818, 19.716], [5.398, 3.645, 18.811], [3.381, 3.723, 19.626], [1.217, 9.493, 14.429], [10.402, 2.813, 17.232], [1.518, 2.33, 20.15], [3.937, 8.88, 17.239], [2.775, 7.327, 21.817], [2.569, 10.375, 17.611], [5.17, 5.575, 23.827], [5.493, 10.094, 17.465], [7.979, 5.578, 23.78], [2.228, 3.806, 18.062], [5.875, 2.776, 14.938], [0.245, 3.828, 22.015], [9.091, 0.645, 15.664], [0.246, 7.328, 22.014], [10.423, 9.077, 23.827], [9.276, 7.327, 23.407], [6.533, 1.083, 14.018], [6.815, 1.92, 20.178], [5.712, 5.624, 18.041], [7.936, 4.118, 17.738], [2.086, 0.362, 19.512], [4.024, 3.825, 23.405], [8.025, 0.327, 21.822], [0.128, 0.264, 18.913], [7.981, 2.079, 23.782], [8.026, 7.326, 21.822], [8.502, 2.306, 16.787], [1.646, 9.028, 20.267], [6.612, 2.078, 22.307], [1.554, 5.363, 20.145], [9.267, 2.2, 11.899], [7.408, 6.884, 17.906], [2.774, 0.328, 21.818], [5.497, 0.328, 22.015], [9.277, 0.326, 23.405], [0.246, 0.327, 22.011], [1.36, 5.579, 22.301], [2.58, 7.222, 19.646], [5.171, 2.076, 23.831], [6.613, 9.077, 22.304], [8.902, 0.496, 19.822], [5.499, 7.326, 22.014], [9.275, 3.826, 23.408], [7.98, 9.08, 23.78], [8.4, 7.074, 19.716], [2.772, 3.828, 21.82], [10.422, 5.578, 23.829], [4.675, 6.998, 16.981], [0.11, 5.449, 17.392], [9.329, 2.56, 19.726], [5.371, 6.747, 13.13], [1.884, 7.457, 17.666], [5.386, 4.13, 13.401], [6.346, 2.18, 16.787], [8.568, 1.353, 13.606], [8.432, 5.668, 15.769], [2.99, 2.812, 13.517], [6.076, 9.239, 13.352], [5.942, 4.956, 16.056], [10.168, 7.551, 18.978], [4.089, 2.138, 15.116], [1.293, 2.37, 14.688], [0.965, 0.564, 16.01], [1.35, 4.102, 16.003], [4.401, 6.16, 14.991], [7.857, 9.183, 16.886], [7.071, 8.26, 15.011]]}, "structure_after_r2SCAN": {"cell_angstrom": [10.5, 10.5, 29.0], "elements": "O O O O O O O O O Si O O Si Si O Si Si Si O O O O O O O Si O O O O O Si O O O O O O O O O O Si Si Si O Si O O O Si O O O Si Si O O Si Si Si O Si O Si Si O O Si O Si Si O Hf O O O O O O O Hf Hf O O O Hf Hf O Hf O O O Hf Hf O Hf O O O Hf O O O O O O Hf O O O O Hf O O Hf O Hf Hf O O O O Hf O Hf O O O O O Hf O Hf Hf O Hf Hf O Hf O Hf O O O O O O O O O Tm La Tm La O O O O La Tm Tm La O", "tags": "10010001001010111010110111011000110111100011001000000010111011111011000022212112122111212112221111111212121121222111112212211211122222122122212211111111111111111111", "positions_angstrom": [[2.267, 2.818, 10.16], [7.977, 2.748, 6.796], [0.426, 9.484, 7.378], [3.615, 8.149, 14.846], [2.584, 2.646, 5.668], [4.185, 0.449, 6.129], [9.515, 9.741, 5.191], [1.748, 5.514, 9.885], [2.039, 4.202, 7.695], [7.746, 1.691, 7.991], [0.108, 4.948, 14.458], [6.371, 1.012, 7.534], [1.8, 1.387, 9.411], [0.568, 9.525, 5.752], [9.856, 7.313, 16.252], [5.449, 5.591, 9.446], [0.822, 5.56, 13.161], [9.56, 9.828, 8.166], [7.058, 9.455, 9.89], [1.297, 8.131, 5.254], [8.615, 6.024, 10.05], [4.663, 9.336, 10.649], [8.597, 4.931, 5.554], [8.122, 7.815, 11.669], [8.057, 2.318, 9.505], [1.331, 4.112, 10.604], [0.085, 3.268, 6.166], [7.6, 5.332, 12.427], [5.328, 4.991, 10.931], [8.351, 9.051, 7.41], [9.152, 0.88, 7.996], [5.559, 10.349, 6.787], [0.21, 1.394, 9.721], [10.13, 6.17, 12.215], [2.138, 6.81, 7.43], [2.909, 8.88, 12.333], [9.574, 9.306, 9.732], [8.196, 2.919, 14.945], [1.567, 4.369, 12.218], [9.245, 4.48, 8.138], [2.243, 1.184, 7.821], [7.773, 6.522, 7.505], [8.65, 6.287, 11.624], [3.39, 10.114, 11.373], [9.147, 3.828, 6.63], [1.614, 5.299, 5.372], [0.306, 6.688, 17.406], [8.038, 7.598, 5.169], [1.598, 0.23, 5.419], [6.657, 4.666, 8.765], [1.607, 3.85, 6.176], [4.051, 5.562, 8.688], [10.165, 6.702, 6.534], [6.602, 9.758, 5.648], [9.517, 2.39, 10.327], [1.216, 6.734, 6.095], [10.302, 3.832, 10.26], [3.793, 0.852, 12.277], [5.649, 8.797, 9.479], [2.69, 1.112, 6.251], [5.937, 5.231, 12.406], [1.903, 6.739, 13.437], [8.361, 9.222, 10.831], [5.825, 7.182, 9.538], [2.356, 8.29, 13.757], [8.066, 5.465, 8.686], [2.407, 0.093, 10.17], [8.273, 10.166, 12.102], [8.619, 6.443, 6.133], [5.19, 9.317, 8.019], [2.451, 5.576, 8.443], [8.099, 9.102, 5.798], [5.545, 3.356, 21.847], [4.075, 6.857, 23.234], [2.779, 1.61, 23.609], [2.926, 4.438, 14.665], [5.222, 8.606, 23.66], [6.79, 5.212, 19.964], [7.894, 0.387, 17.997], [8.074, 3.358, 21.657], [4.058, 5.28, 19.168], [6.661, 5.106, 22.138], [1.41, 1.609, 22.134], [3.899, 1.178, 19.183], [9.333, 4.729, 19.697], [4.009, 8.11, 19.012], [1.412, 8.608, 22.132], [0.314, 3.489, 18.946], [10.473, 1.606, 23.661], [5.717, 1.027, 18.311], [7.996, 8.673, 19.618], [2.78, 8.611, 23.607], [2.778, 5.112, 23.608], [4.075, -0.144, 23.237], [7.704, 3.386, 19.572], [5.424, 3.214, 18.656], [3.405, 3.279, 19.464], [1.201, 9.209, 14.324], [10.435, 2.426, 17.088], [1.547, 1.88, 19.985], [3.98, 8.502, 17.087], [2.825, 6.858, 21.65], [2.585, 9.959, 17.456], [5.22, 5.106, 23.66], [5.522, 9.71, 17.307], [8.029, 5.109, 23.614], [2.266, 3.381, 17.898], [5.892, 2.556, 14.832], [0.295, 3.359, 21.848], [9.129, 0.315, 15.553], [0.296, 6.859, 21.847], [10.473, 8.608, 23.66], [9.326, 6.858, 23.24], [6.603, 0.917, 13.865], [6.844, 1.475, 20.024], [5.737, 5.21, 17.895], [7.952, 3.729, 17.621], [2.121, -0.098, 19.358], [4.074, 3.356, 23.238], [8.075, -0.142, 21.655], [0.151, -0.173, 18.757], [8.031, 1.61, 23.615], [8.076, 6.857, 21.656], [8.515, 1.922, 16.688], [1.669, 8.572, 20.105], [6.662, 1.608, 22.14], [1.606, 4.899, 19.988], [9.283, 2.221, 11.87], [7.438, 6.469, 17.752], [2.824, -0.142, 21.651], [5.547, -0.142, 21.848], [9.327, -0.143, 23.238], [0.296, -0.142, 21.844], [1.41, 5.11, 22.134], [2.633, 6.781, 19.478], [5.221, 1.607, 23.664], [6.663, 8.608, 22.137], [8.926, 0.058, 19.666], [5.549, 6.857, 21.846], [9.325, 3.357, 23.241], [8.03, 8.61, 23.612], [8.429, 6.636, 19.553], [2.822, 3.358, 21.653], [10.472, 5.108, 23.662], [4.705, 6.618, 16.854], [0.116, 5.047, 17.27], [9.345, 2.119, 19.539], [5.377, 6.6, 13.038], [1.913, 7.018, 17.516], [5.434, 3.991, 13.321], [6.378, 1.79, 16.622], [8.685, 1.192, 13.527], [8.468, 5.277, 15.656], [2.974, 2.591, 13.366], [6.061, 9.148, 13.258], [5.947, 4.581, 15.923], [10.185, 7.138, 18.828], [4.104, 1.935, 14.966], [1.276, 2.069, 14.515], [0.997, 0.269, 15.91], [1.369, 3.77, 15.886], [4.406, 5.865, 14.845], [7.912, 8.799, 16.748], [7.009, 8.089, 14.88]]}, "notes_on_the_results": {"known_limit": "Where our DFT code holds a lanthanide's 4f shell in the core, it uses pslibrary's PAW files with an added f projector. That projector was set by agreement with VASP, so a repeat in VASP isn't wholly independent. "}, "run_times": ["melt and quench of 2 cells with the learned potential PET-MAD, 64 runs (164 atoms): 2,121 to 5,505 s each on 4 vCPUs (AMD EPYC, Intel Xeon).", "r²SCAN relaxation in our DFT code, 128 runs (164 atoms): 119 to 1,366 s each on 16 vCPUs (AMD EPYC, Intel Xeon).", "HSE06 single point in our DFT code, 4 runs (164 atoms): 464 to 1,400 s each on 16 vCPUs (AMD EPYC, Intel Xeon)."]}